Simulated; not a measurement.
{"formula": "TiMn2", "space_group": "P6_3/mmc", "property": "electric field gradients and quadrupole couplings", "method": {"name": "r²SCAN", "program": "dft", "known_error": "In our tests on 74 crystals, none a known magnet or with a U, 83 quadrupole couplings lay typically 10% from the measured ones, but small ones can be far off, and in four salts with nearly degenerate d orbitals Fe's Mössbauer splittings were mostly 1.6 to 3 times too large."}, "notes": ["The gradients are for atoms at rest. Vzz is the tensor's principal value of largest size. A coupling is the size of eQVzz/h, for the isotope's tabulated quadrupole moment Q (Stone, IAEA, INDC(NDS)-0833, 2021). A site's number counts its element's sites in the structure's order.", "The remaining notes are on the crystal's structure and ground state.", "r²SCAN can give a metal moments that are too large, or that the real one lacks, and can choose the wrong order."], "caution": "Some of these results are doubtful; see the notes after them.", "structure": {"cell": {"a": 4.985, "c": 7.91}, "sites": [["Ti", "4f", "1/3", "2/3", 0.0695], ["Mn", "2a", 0, 0, 0], ["Mn", "6h", 0.8277, 0.6554, 0.25]], "relaxed_in": "r²SCAN", "starting_structure": "a calculated one from the Materials Project"}, "values": {"sites": {"Ti": {"Vzz_1e21_V_per_m2": -1.01, "asymmetry": 0.72, "isotope": "49Ti", "quadrupole_coupling_size_MHz": 6.03, "highest_NQR_line_MHz": 1.22}, "Mn1": {"Vzz_1e21_V_per_m2": -2.7, "asymmetry": 0.12, "Vzz_axis": "along c", "isotope": "55Mn", "quadrupole_coupling_size_MHz": 21.5, "highest_NQR_line_MHz": 6.44}, "Mn2": {"Vzz_1e21_V_per_m2": -1.27, "asymmetry": 0.82, "isotope": "55Mn", "quadrupole_coupling_size_MHz": 10.1, "highest_NQR_line_MHz": 2.75}}}, "ground_state": {"method": "r²SCAN", "program": "dft", "energy_above_hull_meV_per_atom": 0, "magnetic_order": "antiferromagnetic"}, "notes_on_the_results": {"notes": ["By Löwdin's projections, Mn1's d orbitals hold 5.73 electrons, and dxy + dx²−y² − (dxz + dyz)/2 − dz² is −0.03, with z along the axis of Vzz; Mn2's d orbitals hold 5.77 electrons, and dxy + dx²−y² − (dxz + dyz)/2 − dz² is −0.05, with z along the axis of Vzz. These counts move charge from anions to cations, so they compare only between sites with like neighbours, and to about 0.03 electron. A positive imbalance makes Vzz more positive, but uneven p orbitals, which aren't counted, often outweigh it.", "At Ti, a coarser mesh of k-points may change the gradient by up to a quarter, or by 0.04 × 10²¹ V/m² where it is small.", "The gradients are those of the magnetic state, whose order, uneven filling of the orbitals or slight distortion can give a site a gradient or an asymmetry that the structure's symmetry forbids. Where it makes a site's atoms differ, the largest is given. Vzz runs from ±0.97 to 1.27 at Mn2. An NQR line leaves out the hyperfine field of that order, which would split it.", "Where the asymmetry is near 1, Vzz's sign and axis say little.", "The remaining notes are on the crystal's structure and ground state.", "In its magnetic order, a distortion strains the crystal by up to 1.7% and shifts atoms by up to 0.09 Å, which is averaged out in the structure that is given."]}, "run_times": {"this_property": ["r²SCAN single point with electric field gradients, 2 runs (24 atoms, spin-polarised): 63 s (280 k-points) and 83 s (540 k-points) on 16 vCPUs (AMD EPYC).", "r²SCAN single point (24 atoms, 280 k-points, spin-polarised): 73 s on 16 vCPUs (AMD EPYC).", "Together these used 58 vCPU-minutes."]}}